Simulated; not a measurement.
{"formula": "Ni2Si(P2O7)2", "space_group": "C2/c", "property": "Bader charges", "method": {"name": "r²SCAN+U (U = 2.4 eV on Ni), with Bader's analysis of the density", "program": "our DFT code", "known_error": "In our tests on over 100 crystals, our DFT code's and VASP's mean charges of an element differed by 0.01 e in the median, and by about 0.3 e at most, in perchlorates, where our DFT code's match a calculation with all the electrons."}, "notes": ["Sites are numbered by element in the order of the structure's list, and are given only where an element's atoms differ by 0.05 e or more.", "A Bader charge is not an oxidation state: in a salt it's usually smaller, and in an alloy it also counts how the atoms share the space.", "Our own script averages the atoms' charges, and gives any maximum of the density on a bond between two like atoms of a non-metal or metalloid to those atoms.", "The remaining notes are on the crystal's structure and ground state.", "In our tests on oxides of divalent Mn or Ni, the gap in r²SCAN with a U was mostly too narrow, by up to 1.8 eV.", "r²SCAN+U can choose the wrong magnetic order, or give one to a crystal that really has none."], "values": {"mean_charges_e": {"Ni": 1.45, "Si": 3.38, "P": 3.9, "O": -1.56}, "charges_of_unlike_sites_e": {"O1": -1.64, "O2": -1.65, "O3": -1.6, "O4": -1.51, "O5": -1.52, "O6": -1.51, "O7": -1.51}, "mean_basin_volumes_Å3": {"Ni": 9.1, "Si": 2.6, "P": 2.8, "O": 15.2}}, "structure": {"cell": {"a": 16.93, "b": 4.91, "c": 12.22, "beta": 103.63}, "sites": [["Ni", "8f", 0.2476, 0.1498, 0.129], ["Si", "4e", 0, 0.8385, 0.25], ["P", "8f", 0.1267, 0.3683, 0.6365], ["P", "8f", 0.1365, 0.1663, 0.4158], ["O", "8f", 0.0456, 0.353, 0.6776], ["O", "8f", 0.0642, 0.0299, 0.3318], ["O", "8f", 0.0955, 0.2172, 0.5186], ["O", "8f", 0.1442, 0.3404, 0.1201], ["O", "8f", 0.1544, 0.4305, 0.3678], ["O", "8f", 0.1946, 0.1968, 0.7073], ["O", "8f", 0.2056, 0.0318, 0.9553]], "relaxed_in": "r²SCAN+U (U = 2.4 eV on Ni)", "starting_structure": "a measured one from the Crystallography Open Database"}, "ground_state": {"method": "r²SCAN+U", "program": "our DFT code", "energy_above_hull_meV_per_atom": 0, "magnetic_order": "antiferromagnetic"}, "run_times": {"this_property": ["Our DFT code, r²SCAN+U single point with Bader charges (42 atoms, 96 k-points, spin-polarised): 3.1 min on 16 vCPUs (Intel Xeon)."]}}